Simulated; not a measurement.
{"formula": "MgTiRuRh", "space_group": "F-43m", "property": "Bader charges", "method": {"name": "r²SCAN, with Bader's analysis of the density", "program": "our DFT code", "known_error": "In our tests on over 100 crystals, our DFT code's and VASP's mean charges of an element differed by 0.01 e in the median, and by about 0.3 e at most, in perchlorates, where our DFT code's match a calculation with all the electrons."}, "notes": ["A Bader charge is not an oxidation state: in a salt it's usually smaller, and in an alloy it also counts how the atoms share the space.", "Our own script averages the atoms' charges, and gives any maximum of the density on a bond between two like atoms of a non-metal or metalloid to those atoms.", "Electrons between the atoms, as in an electride, count as an atom's unless the density has a maximum there."], "values": {"mean_charges_e": {"Mg": 1.58, "Ti": 1.46, "Ru": -1.46, "Rh": -1.58}, "mean_basin_volumes_Å3": {"Mg": 4.9, "Ti": 9.5, "Ru": 21.8, "Rh": 21.7}}, "structure": {"cell": {"a": 6.141}, "sites": [["Mg", "4a", 0, 0, 0], ["Ti", "4b", 0.5, 0.5, 0.5], ["Ru", "4c", 0.25, 0.25, 0.25], ["Rh", "4d", 0.75, 0.75, 0.75]], "relaxed_in": "r²SCAN", "starting_structure": "a calculated one from the Alexandria database"}, "ground_state": {"method": "r²SCAN", "program": "our DFT code", "energy_above_hull_meV_per_atom": 85, "magnetic_order": "none"}, "run_times": {"this_property": ["Our DFT code, r²SCAN single point with Bader charges (4 atoms, 15×15×15 k-mesh): 13 s on 4 vCPUs (AMD EPYC)."]}}